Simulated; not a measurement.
{"title": "Selective deposition: binding and first reactions of NiCp₂ [bis(cyclopentadienyl)nickel] on amorphous SiO₂ with 4.1 OH per nm²", "notation": "A star marks what is bound to the surface. Cp is cyclopentadienyl.", "series": [{"series": "Selective deposition: NiCp₂ [bis(cyclopentadienyl)nickel] on each surface", "what_changes": "the surface"}, {"series": "Selective deposition: each precursor on amorphous SiO₂ with 4.1 OH per nm²", "what_changes": "the precursor"}], "method": {"slab": "The slab was cut from a glass that the learned potential PET-MAD-S 1.6 quenched from the melt, and that r²SCAN+rVV10 relaxed to zero stress. Its lower part is held, and the cut bonds there are capped with H or OH. That potential chose which silanols to condense, and annealed the top, and r²SCAN+rVV10 then chose among several forms. For this record DFT relaxed all but the 34 held atoms of the slab's 101 (Si₂₉H₁₂O₆₀), in a periodic cell of 12.05 by 12.04 Å at 91° (1.45 nm²) that is 30 Å high.", "dft": "Plane-wave PAW DFT, with a cutoff of 540 eV (around which the plane waves fade out), the Γ point alone, Gaussian smearing of 0.01 eV and a dipole correction. Each gas is one molecule in a box, at the same cutoff. Structures were converged on r²SCAN+rVV10's own forces, to 0.03 eV/Å unless a doubt says otherwise, by our optimiser, in which a learned potential only chooses the next point. Each energy is then a single point with a search for lower electronic states, magnetic ones included. The values in HSE06-D3(BJ), optB88-vdW, rev-vdW-DF2 and ωB97M-V are such single points on r²SCAN+rVV10's structures, and not those methods' own minima or saddles. ωB97M-V was run only where r²SCAN+rVV10 gives the slab a gap of over 1.2 eV in all the states concerned.", "search_for_poses": "Poses of the whole molecule were proposed by the learned potential PET-MAD-S 1.6.0 and another learned potential, from 240 starts and by brief heating. DFT relaxed 7 of the lowest. The bound state is the lowest that stayed whole, of those and of the reactions' own starts, and a lower one may exist.", "search_for_reactions": "The sorts of reaction were chosen by rule, from the molecule's groups and the face's sites. Each was searched with the potential PET-MAD (PET-MAD-S 1.6, learned from r²SCAN without spin), with D3(BJ) added, from many docked starts at a few sites of each kind and from the lowest poses, by climbing from half-made bonds and by driving them. A second search with a learned potential proposed further paths. DFT followed the likeliest paths of the likeliest sorts, going by their tops and by how firmly their products are held. A product is its own path's, and a lower one may lie at another site. A saddle has a negative curvature in DFT, and was followed down on both sides. No barrier was searched for between the gas, the bound state and a path's own start. A lower path, or another reaction altogether, may exist.", "warnings": "The optimiser's points go through the program's interface for dynamics, which can warn of a trajectory's energy whenever the search jumps to an unrelated structure. A real change of electronic state at a given structure shows against its single point, and is then listed as a doubt.", "states": "All of these are r²SCAN+rVV10's, unless a key names another method. An atom's number is its place in the cell, and a bonded neighbour is any atom within about 1.3 times the sum of the covalent radii, which at a saddle can be a mere contact. Energies count from the surface before the step, with any arriving gas far away. An imaginary wavenumber is from DFT's curvature along a direction that the optimiser's model gave, so its size is a lower limit. Atoms' moments are Hirshfeld's. A slab's gap and edges are those of the whole thin slab at its k-points, surface states and underside included, so they aren't the material's own. Where a molecule has no bound empty level, its LUMO is a state of its box. The dipole is the whole cell's, and is positive where its positive end is on top. Lists of vibrations hold the other atoms still, and so can give a smaller imaginary one. Positions are those of the molecule and the atoms that hold it, with the vacuum along +z."}, "known_errors": ["This method's transition states missed our check against measurements: r²SCAN+rVV10 put 18 of 19, mostly of small molecules on silicon and metals, lower against the gas than experiments do, and was off by 0.38 eV on average (76% of their mean size, or 3.7 decades in a rate at 250 °C), and rev-vdW-DF2 by 0.30 eV (59%). A second check judged r²SCAN+rVV10's mean errors by pass marks that we fixed beforehand. Its measurements are mostly of small molecules, and its desorptions mostly of weakly bound ones, near 200 K. The 55 free-energy barriers to desorption from metals were 22% off, mostly too high, which passes, but is no better than guessing one value for all (rev-vdW-DF2 was 30% off, mostly too low, and misses). Without Au and Ag r²SCAN+rVV10's error is 32%, which would miss. The 31 on bare oxides and graphite were 18% off, which passes (rev-vdW-DF2 was 29% off, and misses). The 20 prefactors of desorption were 1.5 decades off, mostly too high, which only just passes, but is no better than guessing one value for all. The 16 free-energy barriers to a first reaction on metals were 26% off, mostly too low, which misses (rev-vdW-DF2 was 26% off, mostly too low, and misses). The 14 free-energy barriers to a layer's decomposition on metals were 51% off, mostly too high, which misses, and is no better than guessing one value for all (rev-vdW-DF2 was 50% off, and misses). The worst was four times too high, in a perfect layer that left its fragments no free site, and 3 more layers gave no value. The 10 chances that a precursor reacts at a collision were 4.2 decades off, too high in 8, which misses, and is no better than guessing one value for all (rev-vdW-DF2 was 4.0 decades off, too high in 8, and misses). About half of those references are our estimates from the dose that saturates a face, whereas the calculation is for its best site. The 12 chances that H₂ or CH₄ reacts at a collision with a metal were 1.6 decades off, too high in 12, which passes (rev-vdW-DF2 was 1.0 decades off, too high in 10, and passes). The 43 full layers' densities were 27% off, which misses. On metals the outcome was right for 42 of 43 molecules that react on heating, and 18 of 27 that leave whole, which misses. Another 5 of its slowest cases hadn't ended. No rate was checked for a precursor of Mo, Ru or Hf, on a native oxide, or for any precursor on a layer.", "In r²SCAN+rVV10, 39 bound states moved by 0.02 eV on average (1% of the binding), and by 0.2 eV at most. The tops of 34 fastest reactions moved by 0.11 eV (11% of the barrier): four were lower by 0.1 to 0.5 eV, and three were higher, the worst by 0.8 and 1.2 eV. Once a slower reaction's top fell by 0.5 eV, which made it the fastest. Both searches share their potentials and their rules for sites, so they can miss the same path.", "Outside the rates, energies are electronic ones, extrapolated to no smearing, with no zero-point, thermal or entropy terms and no spin–orbit coupling. They hold for this slab and coverage, and the slab's size wasn't varied for this case.", "The face is one ideal slab, without steps, defects or impurities other than any that its description names, and it carries one such molecule in each cell.", "These are calculated steps on ideal slabs, and no forecast of whether or where a film grows, even where the methods agree. A rule that we built on such steps called 22 of 50 published cases of selective deposition rightly (44%), where always saying “no selectivity” gets 25.", "The SiO₂ slab isn't in its lowest form. The values here count from the slab as it was prepared, unless they say otherwise."], "doubts": ["This is one patch of 1.5 nm² of one glass, whose sites differ from each other and from other patches'. It has strained small rings, and hollows about 5 Å deep."], "binding": {"value": {"quantity": "adsorption energy, which is negative where it binds. With its sign turned it's the barrier to desorption, if none lies in the way of adsorption", "eV": {"r²SCAN+rVV10": -0.85, "HSE06-D3(BJ)": -0.94, "optB88-vdW": -1.04, "rev-vdW-DF2": -0.77, "ωB97M-V": -0.88}, "agreement": "The slab's 5 methods with dispersion agree on the sign, and span 0.27 eV, or 32% of r²SCAN+rVV10's value."}, "relaxed_poses_above_the_lowest_in_r²SCAN+rVV10_eV": "0.00, 0.01, 0.01, 0.01, 0.01, 0.05, 0.06. These are the relaxations' own energies, before any search for a lower magnetic state.", "held_by": "no bond or hydrogen bond, going by distances", "shortest_distances_Å": {"its C to the face's H": 2.17}, "states": {"the surface alone": {"bonded_neighbours_Å": {"H93": "O92 0.96"}, "bader_charges_e": {"H93": 0.61}, "gap_eV": {"r²SCAN+rVV10": 6.22, "HSE06-D3(BJ)": 7.34}, "band_edges_from_the_vacuum_eV": {"r²SCAN+rVV10": {"highest_filled": -8.15, "lowest_empty": -1.93}, "HSE06-D3(BJ)": {"highest_filled": -9.09, "lowest_empty": -1.75}}, "dipole_e_Å": -0.49}, "the free molecule": {"bonded_neighbours_Å": {"Ni102": "10 C at 2.17 to 2.17", "C115": "H120 1.08, C116 1.42, C114 1.42, Ni102 2.17", "C116": "H121 1.08, C115 1.42, C117 1.42, Ni102 2.17"}, "bader_charges_e": {"Ni102": 0.83, "C115": -0.12, "C116": -0.12}, "moments_muB": {"molecule": 2.0, "Ni102": 1.23}, "homo_lumo_gap_eV": {"r²SCAN+rVV10": 1.9, "HSE06-D3(BJ)": 3.51}}, "the bound molecule": {"bonded_neighbours_Å": {"H93": "O92 0.97", "Ni102": "10 C at 2.15 to 2.18", "C115": "H120 1.08, C114 1.42, C116 1.43, Ni102 2.18", "C116": "H121 1.08, C117 1.42, C115 1.43, Ni102 2.17"}, "bader_charges_e": {"H93": 0.62, "Ni102": 0.82, "C115": -0.17, "C116": -0.18, "sum over the atoms from the gas": 0.05}, "moments_muB": {"cell": 2.0, "Ni102": 1.22}, "gap_eV": {"r²SCAN+rVV10": 1.83, "HSE06-D3(BJ)": 3.44}, "dipole_e_Å": -0.43}}, "vibrations": {"method": "r²SCAN+rVV10, harmonic, with imaginary wavenumbers written as negative", "moving_atoms": "C10H10Ni", "zero_point_energy_less_the_reactants_eV": 0.03, "wavenumbers_per_cm": [3250, 3242, 3233, 3233, 3230, 3223, 3219, 3212, 3211, 3198, 1451, 1449, 1446, 1444, 1360, 1357, 1355, 1354, 1280, 1279, 1135, 1130, 1074, 1072, 1069, 1067, 1026, 1023, 1019, 1017, 910, 899, 895, 891, 858, 857, 851, 850, 816, 812, 806, 794, 785, 780, 623, 620, 609, 606, 365, 272, 267, 262, 200, 190, 134, 129, 84, 65, 48, 46, 42, 36, 24]}, "positions_Å": "O92 -0.92 0.80 15.85; H93 -0.10 1.29 15.91; Ni102 2.88 4.04 16.88; C103 3.71 5.94 16.27; C104 2.63 6.16 17.17; C105 2.96 5.54 18.42; C106 4.25 4.95 18.28; C107 4.71 5.20 16.96; H108 3.76 6.27 15.25; H109 1.73 6.72 16.97; H110 2.35 5.52 19.30; H111 4.77 4.38 19.03; H112 5.64 4.85 16.54; C113 3.28 1.94 16.53; C114 2.78 2.52 15.33; C115 1.46 3.00 15.59; C116 1.16 2.72 16.96; C117 2.28 2.06 17.53; H118 4.26 1.50 16.65; H119 3.31 2.60 14.40; H120 0.81 3.47 14.87; H121 0.24 2.96 17.47; H122 2.36 1.73 18.55"}, "reactions": [{"sort": "exchange of its C₅H₅ with the face's O–H", "equation": "O–H* + NiCp₂ → O–Ni(C₅H₅)* + CpH", "reacting_bonds": {"where_the_path's_search_began": "at an OH bonded to one Si, with that group's own hydrogen", "bonds_to_form": ["H93–C103", "Ni102–O92"], "bonds_to_break": ["O92–H93"], "bonds_free_to_break_or_stay": ["Ni102–C103", "Ni102–C104", "Ni102–C105", "Ni102–C106", "Ni102–C107"]}, "outcome": "Two saddles were found on the path. The product has a lower form, which a learned potential found and DFT relaxed, and the way to it wasn't calculated.", "reference": "Its energies count from another form of the surface, 0.02 eV below the prepared one in r²SCAN+rVV10, unlike the binding's. A barrier from the bound molecule, and the rates, take each state from its own form of the surface, and the plain difference of the two states' energies is 0.02 eV smaller.", "values": [{"quantity": "barrier, from the bound molecule to the highest saddle", "eV": {"r²SCAN+rVV10": 1.06, "HSE06-D3(BJ)": 1.08, "optB88-vdW": 1.04, "rev-vdW-DF2": 1.05}, "agreement": "The slab's 4 methods with dispersion span 0.04 eV, or 4% of r²SCAN+rVV10's value."}, {"quantity": "energy of the highest saddle, from the reactants apart", "eV": {"r²SCAN+rVV10": 0.21, "HSE06-D3(BJ)": 0.14, "optB88-vdW": 0.0, "rev-vdW-DF2": 0.28}, "agreement": "The slab's 4 methods with dispersion span 0.28 eV, or 133% of r²SCAN+rVV10's value."}, {"quantity": "reaction energy with all the products on the surface, from the reactants apart", "eV": {"r²SCAN+rVV10": -0.33, "HSE06-D3(BJ)": -0.43, "optB88-vdW": -0.67, "rev-vdW-DF2": -0.32}, "agreement": "The slab's 4 methods with dispersion agree on the sign, and span 0.35 eV, or 106% of r²SCAN+rVV10's value."}, {"quantity": "reaction energy with the by-product in the gas, from the reactants apart", "eV": {"r²SCAN+rVV10": 0.47, "HSE06-D3(BJ)": 0.28, "optB88-vdW": 0.2, "rev-vdW-DF2": 0.4}, "agreement": "The slab's 4 methods with dispersion agree on the sign, and span 0.27 eV, or 57% of r²SCAN+rVV10's value."}, {"quantity": "the same, with the product in its settled form", "eV": {"r²SCAN+rVV10": 0.27, "HSE06-D3(BJ)": 0.05, "optB88-vdW": -0.03, "rev-vdW-DF2": 0.2}, "agreement": "The slab's 4 methods with dispersion lie on both sides of zero, and span 0.30 eV, or 111% of r²SCAN+rVV10's value."}, {"quantity": "desorption energy of the by-product, which includes the surface's relaxation afterwards, with no barrier searched for", "eV": {"r²SCAN+rVV10": 0.8, "HSE06-D3(BJ)": 0.71, "optB88-vdW": 0.88, "rev-vdW-DF2": 0.71}, "agreement": "The slab's 4 methods with dispersion agree on the sign, and span 0.17 eV, or 21% of r²SCAN+rVV10's value."}], "notes": ["optB88-vdW's values are less sure, since the program warned of the path's end (changed spin).", "In optB88-vdW the atoms' moments differ much from r²SCAN+rVV10's in the path's end.", "rev-vdW-DF2's values are less sure, since the program warned of the path's end (changed spin).", "In rev-vdW-DF2 the atoms' moments differ much from r²SCAN+rVV10's in the path's end."], "states": [{"state": "the path's start", "is": "a minimum", "energy_eV": -0.65, "lengths_Å": {"H93–C103": 2.71, "Ni102–O92": 3.66, "O92–H93": 0.96, "Ni102–C103": 2.2, "Ni102–C104": 2.19, "Ni102–C105": 2.16, "Ni102–C106": 2.15, "Ni102–C107": 2.18}, "bonded_neighbours_Å": {"O92": "H93 0.96, Si71 1.60", "H93": "O92 0.96", "Ni102": "10 C at 2.15 to 2.20", "C103": "H108 1.08, C107 1.42, C104 1.42, Ni102 2.20", "C104": "H109 1.08, C105 1.42, C103 1.42, Ni102 2.19", "C105": "H110 1.08, C104 1.42, C106 1.43, Ni102 2.16", "C106": "H111 1.08, C107 1.42, C105 1.43, Ni102 2.15", "C107": "H112 1.08, C103 1.42, C106 1.42, Ni102 2.18"}, "bader_charges_e": {"O92": -1.46, "H93": 0.62, "Ni102": 0.82, "C103": -0.13, "C104": -0.11, "C105": -0.12, "C106": -0.17, "C107": -0.12, "sum over the atoms from the gas": 0.06}, "moments_muB": {"cell": 2.0, "Ni102": 1.22}, "gap_eV": {"r²SCAN+rVV10": 1.82, "HSE06-D3(BJ)": 3.41}, "dipole_e_Å": -0.37}, {"state": "saddle 1", "is": "a saddle", "energy_eV": 0.0, "lengths_Å": {"H93–C103": 1.99, "Ni102–O92": 2.62, "O92–H93": 0.98, "Ni102–C103": 3.12, "Ni102–C104": 2.75, "Ni102–C105": 2.07, "Ni102–C106": 2.1, "Ni102–C107": 2.79}, "angles_deg": {"O92–H93–C103": 159, "Ni102–C103–H93": 57, "H93–O92–Ni102": 80, "C103–Ni102–O92": 61, "C104–Ni102–O92": 73, "C105–Ni102–O92": 103, "C106–Ni102–O92": 104, "C107–Ni102–O92": 75}, "imaginary_wavenumber_per_cm": 27, "bonded_neighbours_Å": {"O92": "H93 0.98, Si71 1.61", "H93": "O92 0.98", "Ni102": "C105 2.07, C106 2.10, C115 2.13, C114 2.13, C113 2.15, C116 2.15, C117 2.16", "C103": "H108 1.08, C104 1.41, C107 1.41", "C104": "H109 1.08, C103 1.41, C105 1.42", "C105": "H110 1.08, C104 1.42, C106 1.44, Ni102 2.07", "C106": "H111 1.08, C107 1.42, C105 1.44, Ni102 2.10", "C107": "H112 1.08, C103 1.41, C106 1.42"}, "bader_charges_e": {"O92": -1.49, "H93": 0.62, "Ni102": 0.83, "C103": -0.12, "C104": -0.07, "C105": -0.17, "C106": -0.17, "C107": -0.08}, "moments_muB": {"cell": 2.0, "Ni102": 1.25, "C107": 0.14, "C104": 0.13}, "gap_eV": {"r²SCAN+rVV10": 1.62, "HSE06-D3(BJ)": 2.87}, "dipole_e_Å": -0.37}, {"state": "intermediate 1", "is": "a minimum", "energy_eV": -0.11, "lengths_Å": {"H93–C103": 1.9, "Ni102–O92": 2.11, "O92–H93": 1.0, "Ni102–C103": 3.34, "Ni102–C104": 2.93, "Ni102–C105": 2.14, "Ni102–C106": 2.17, "Ni102–C107": 2.96}}, {"state": "saddle 2", "is": "a saddle", "energy_eV": 0.21, "lengths_Å": {"H93–C103": 1.31, "Ni102–O92": 1.97, "O92–H93": 1.32, "Ni102–C103": 3.16, "Ni102–C104": 2.86, "Ni102–C105": 2.24, "Ni102–C106": 2.28, "Ni102–C107": 2.91}, "angles_deg": {"O92–H93–C103": 159, "Ni102–C103–H93": 49, "H93–O92–Ni102": 97, "C103–Ni102–O92": 55, "C104–Ni102–O92": 71, "C105–Ni102–O92": 99, "C106–Ni102–O92": 98, "C107–Ni102–O92": 71}, "imaginary_wavenumber_per_cm": 902, "bonded_neighbours_Å": {"O92": "Si71 1.58, Ni102 1.97", "H93": "C103 1.31", "Ni102": "O92 1.97, C116 2.16, C117 2.17, C113 2.18, C115 2.18, C114 2.19, C105 2.24, C106 2.28", "C103": "H108 1.08, H93 1.31, C104 1.44, C107 1.44", "C104": "H109 1.08, C105 1.39, C103 1.44", "C105": "H110 1.08, C104 1.39, C106 1.45, Ni102 2.24", "C106": "H111 1.08, C107 1.39, C105 1.45, Ni102 2.28", "C107": "H112 1.08, C106 1.39, C103 1.44"}, "bader_charges_e": {"O92": -1.49, "H93": 0.42, "Ni102": 0.95, "C103": -0.19, "C104": -0.04, "C105": -0.14, "C106": -0.14, "C107": -0.05}, "moments_muB": {"cell": 2.0, "Ni102": 1.34}, "gap_eV": {"r²SCAN+rVV10": 1.42, "HSE06-D3(BJ)": 3.03}, "dipole_e_Å": -0.18}, {"state": "the path's end", "is": "a minimum", "energy_eV": -0.33, "lengths_Å": {"H93–C103": 1.09, "Ni102–O92": 1.85, "O92–H93": 2.57, "Ni102–C103": 3.13, "Ni102–C104": 2.24, "Ni102–C105": 2.41, "Ni102–C106": 3.26, "Ni102–C107": 3.59}, "bonded_neighbours_Å": {"O92": "Si71 1.57, Ni102 1.85", "H93": "C103 1.09", "Ni102": "O92 1.85, C116 2.14, C117 2.16, C113 2.17, C115 2.20, C114 2.21, C104 2.24", "C103": "H93 1.09, H108 1.10, C107 1.49, C104 1.50", "C104": "H109 1.08, C105 1.38, C103 1.50, Ni102 2.24", "C105": "H110 1.08, C104 1.38, C106 1.45", "C106": "H111 1.08, C107 1.35, C105 1.45", "C107": "H112 1.08, C106 1.35, C103 1.49"}, "bader_charges_e": {"O92": -1.51, "H93": 0.08, "Ni102": 0.98, "C103": 0.03, "C104": -0.12, "C105": -0.08, "C106": -0.03, "C107": -0.02}, "moments_muB": {"cell": 2.0, "Ni102": 1.37, "O92": 0.11}, "gap_eV": {"r²SCAN+rVV10": 1.13, "HSE06-D3(BJ)": 2.81}, "dipole_e_Å": 0.06}, {"state": "the surface after the step", "is": "a minimum", "lengths_Å": {"Ni102–O92": 1.79}, "bonded_neighbours_Å": {"O92": "Si71 1.59, Ni102 1.79", "Ni102": "O92 1.79, C117 2.09, C116 2.10, C113 2.11, C115 2.13, C114 2.13"}, "bader_charges_e": {"O92": -1.47, "Ni102": 0.93}, "moments_muB": {"cell": 2.0, "Ni102": 1.4, "O92": 0.14}, "gap_eV": {"r²SCAN+rVV10": 2.06, "HSE06-D3(BJ)": 3.77}, "band_edges_from_the_vacuum_eV": {"r²SCAN+rVV10": {"highest_filled": -5.54, "lowest_empty": -3.48}, "HSE06-D3(BJ)": {"highest_filled": -6.28, "lowest_empty": -2.51}}, "dipole_e_Å": -0.02}, {"state": "the leaving gas", "is": "a molecule of C₅H₆", "lengths_Å": {"H93–C103": 1.1}, "bonded_neighbours_Å": {"H93": "C103 1.10", "C103": "H108 1.10, H93 1.10, C104 1.50, C107 1.50", "C104": "H109 1.08, C105 1.35, C103 1.50", "C105": "H110 1.08, C104 1.35, C106 1.46", "C106": "H111 1.08, C107 1.35, C105 1.46", "C107": "H112 1.08, C106 1.35, C103 1.50"}, "bader_charges_e": {"H93": 0.03, "C103": 0.02, "C104": -0.05, "C105": -0.04, "C106": -0.04, "C107": -0.05}, "homo_lumo_gap_eV": {"r²SCAN+rVV10": 4.15, "HSE06-D3(BJ)": 5.0}}, {"state": "the settled product", "bonded_neighbours_Å": {"O92": "Si71 1.58, Ni102 1.78", "Ni102": "O92 1.78, C115 2.10, C116 2.11, C114 2.12, C117 2.12, C113 2.13"}, "bader_charges_e": {"O92": -1.49, "Ni102": 0.94}, "moments_muB": {"cell": 2.0, "Ni102": 1.39, "O92": 0.14}, "gap_eV": {"r²SCAN+rVV10": 2.01, "HSE06-D3(BJ)": 3.76}, "dipole_e_Å": -0.15}], "vibrations_at_its_top": {"method": "r²SCAN+rVV10, harmonic, with imaginary wavenumbers written as negative", "moving_atoms": "C10H11NiO", "zero_point_energy_less_the_reactants_eV": -0.1, "wavenumbers_per_cm": [3242, 3230, 3227, 3226, 3221, 3214, 3208, 3206, 3195, 3173, 1486, 1472, 1452, 1450, 1428, 1395, 1360, 1357, 1350, 1280, 1275, 1137, 1122, 1080, 1076, 1069, 1068, 1033, 1025, 1022, 996, 991, 958, 909, 901, 894, 892, 867, 855, 852, 842, 835, 803, 796, 793, 781, 747, 653, 609, 606, 590, 497, 317, 298, 256, 236, 220, 208, 159, 153, 108, 97, 78, 60, 54, 48, 33, 19, -895]}, "positions_Å": {"saddle 2": "Si71 10.34 0.73 14.51; O92 11.29 0.93 15.76; H93 12.29 1.80 15.80; Ni102 11.79 -0.07 17.38; C103 13.37 2.41 16.23; C104 12.84 2.59 17.56; C105 13.14 1.46 18.31; C106 13.97 0.59 17.50; C107 14.16 1.20 16.27; H108 13.53 3.22 15.53; H109 12.22 3.42 17.86; H110 12.92 1.33 19.36; H111 14.45 -0.32 17.83; H112 14.73 0.80 15.44; C113 11.87 -2.17 17.94; C114 10.74 -1.97 17.10; C115 9.87 -1.05 17.74; C116 10.47 -0.68 18.98; C117 11.70 -1.38 19.10; H118 12.70 -2.82 17.71; H119 10.57 -2.43 16.14; H120 8.94 -0.67 17.35; H121 10.07 0.03 19.69; H122 12.39 -1.32 19.93", "the surface after the step": "Si71 10.34 0.70 14.50; O92 11.24 0.78 15.81; Ni102 11.05 -0.38 17.16; C113 11.47 -2.29 17.94; C114 10.22 -2.34 17.26; C115 9.34 -1.42 17.89; C116 10.04 -0.80 18.96; C117 11.36 -1.34 18.99; H118 12.35 -2.86 17.68; H119 10.00 -2.95 16.40; H120 8.33 -1.21 17.57; H121 9.66 -0.03 19.61; H122 12.14 -1.06 19.69"}}], "rates": {"about": "Rates are by transition-state theory, from each named method's energies on r²SCAN+rVV10's structures, with a value for each temperature. The spread is the range of the methods' logarithms. rev-vdW-DF2 and optB88-vdW are close kin, so their agreement shows little. Gases are ideal, with their translation, rigid rotation, symmetry number and spin. Calculated vibrations are r²SCAN+rVV10's harmonic ones, of the whole molecule and of the surface's light atoms that it engages. A small imaginary one counts as real, and any under 50 cm⁻¹ is raised to that. Every site is taken to cover 0.2 nm², to match the calculated one, to ignore its neighbours and to trap each molecule that strikes it while it's empty. Desorption follows from that by detailed balance. “At once” marks a constant over kT/h, about 10¹³ s⁻¹, where this theory fails and no spread is given. A reaction's rate is how fast an unreacted site is converted for good, if that were its only reaction. A product can fall back until its by-product leaves, or until a further step uses it up, which is assumed to take a second. Only the time that a site spends unreacted is counted, so a rate can exceed that step's. The rate includes the wait for a molecule, so it can't exceed the collisions, and methods that all reach that limit may still differ on the barrier. Tunnelling, other conformers and a weakly bound molecule's free gliding are left out, so the spread isn't the whole error. These are single steps on an ideal face, and not rates of growth.", "celsius": [150, 250, 350, 450], "gas_pressure_Pa": 10, "log10_collisions_with_a_site_per_second": [4.3, 4.2, 4.2, 4.2], "the_whole_molecule": {"vibrations": "calculated", "entropy_of_adsorption_J_per_mol_K_at_250_C_and_1_bar": -159, "desorption": {"log10_prefactor_per_second_at_250_C": 16.3, "arrhenius_activation_energy_eV_at_250_C": {"r²SCAN+rVV10": 0.73, "rev-vdW-DF2": 0.65, "optB88-vdW": 0.92, "HSE06-D3(BJ)": 0.82, "ωB97M-V": 0.77}, "log10_rate_constant_per_second": {"r²SCAN+rVV10": [7.5, 9.2, 10.3, 11.1], "rev-vdW-DF2": [8.5, 10.0, 11.0, 11.7], "optB88-vdW": [5.3, 7.4, 8.8, 9.8], "HSE06-D3(BJ)": [6.5, 8.4, 9.7, 10.5], "ωB97M-V": [7.2, 8.9, 10.1, 10.9], "spread": [3.2, 2.6, 2.2, 1.9]}}, "log10_share_of_sites_taken_if_it_did_not_react": {"r²SCAN+rVV10": [-3.3, -5.0, -6.2, -7.0], "rev-vdW-DF2": [-4.3, -5.8, -6.8, -7.6], "optB88-vdW": [-1.1, -3.2, -4.6, -5.7], "HSE06-D3(BJ)": [-2.2, -4.2, -5.5, -6.4], "ωB97M-V": [-2.9, -4.7, -5.9, -6.8], "spread": [3.2, 2.6, 2.2, 1.9]}}, "reactions": [{"equation": "O–H* + NiCp₂ → O–Ni(C₅H₅)* + CpH", "vibrations": "calculated", "over_its_transition_state_from_the_bound_molecule": {"log10_prefactor_per_second_at_250_C": 12.4, "arrhenius_activation_energy_eV_at_250_C": {"r²SCAN+rVV10": 0.93, "rev-vdW-DF2": 0.91, "optB88-vdW": 0.9, "HSE06-D3(BJ)": 0.94}, "log10_rate_constant_per_second": {"r²SCAN+rVV10": [1.4, 3.5, 4.9, 6.0], "rev-vdW-DF2": [1.5, 3.6, 5.0, 6.0], "optB88-vdW": [1.6, 3.7, 5.1, 6.1], "HSE06-D3(BJ)": [1.2, 3.3, 4.8, 5.8], "spread": [0.4, 0.4, 0.3, 0.3]}}, "log10_reverse_rate_constant_per_second": {"r²SCAN+rVV10": [7.6, 8.6, 9.2, 9.7], "rev-vdW-DF2": [6.9, 8.0, 8.7, 9.3], "optB88-vdW": [6.1, 7.3, 8.2, 8.8], "HSE06-D3(BJ)": [7.2, 8.3, 9.0, 9.5], "spread": [1.5, 1.3, 1.0, 0.9]}, "desorption_of_its_by_product": {"log10_prefactor_per_second_at_250_C": 16.7, "arrhenius_activation_energy_eV_at_250_C": {"r²SCAN+rVV10": 0.69, "rev-vdW-DF2": 0.6, "optB88-vdW": 0.77, "HSE06-D3(BJ)": 0.6}, "log10_rate_constant_per_second": {"r²SCAN+rVV10": [8.4, 10.0, 11.1, 11.8], "rev-vdW-DF2": [9.4, 10.8, 11.7, 12.4], "optB88-vdW": [7.5, 9.3, 10.4, 11.2], "HSE06-D3(BJ)": [9.4, 10.8, 11.8, 12.4], "spread": [1.9, 1.5, 1.4, 1.2]}}, "log10_chance_that_a_colliding_molecule_reacts_before_it_leaves": {"r²SCAN+rVV10": [-6.2, -5.8, -5.4, -5.2], "rev-vdW-DF2": [-7.0, -6.4, -6.0, -5.7], "optB88-vdW": [-3.7, -3.7, -3.7, -3.7], "HSE06-D3(BJ)": [-5.4, -5.1, -4.9, -4.7], "spread": [3.3, 2.7, 2.3, 2.0]}, "log10_rate_per_site_per_second": {"r²SCAN+rVV10": [-2.0, -1.5, -1.3, -1.0], "rev-vdW-DF2": [-2.8, -2.2, -1.8, -1.5], "optB88-vdW": [0.6, 0.5, 0.5, 0.4], "HSE06-D3(BJ)": [-1.1, -0.9, -0.7, -0.6], "spread": [3.4, 2.7, 2.3, 1.9]}}]}, "run_times": ["placing of the adsorbate's starts, by geometry alone: 5 s on 4 vCPUs (AMD EPYC).", "relaxations with a learned potential, and not DFT, 2 runs (122 atoms): 3 to 47 s each on one shared H100.", "anneals by molecular dynamics, and relaxations with a learned potential, and not DFT, 2 runs (111 to 122 atoms): 43 to 59 s each on one shared H100.", "search for poses with the learned potential PET-MAD-S 1.6.0 and D3 (122 atoms): 2,679 s on 16 vCPUs (AMD EPYC).", "r²SCAN+rVV10 relaxation, with the learned potential PET-MAD choosing the steps, 12 runs (101 to 122 atoms): 36 to 1,352 s each on 16 vCPUs (AMD EPYC, Intel Xeon).", "r²SCAN+rVV10 single point, with a search for lower electronic states, 11 runs (101 to 122 atoms): 43 to 515 s each on 16 vCPUs (AMD EPYC, Intel Xeon).", "r²SCAN+rVV10 relaxation of a molecule in the DFT code, with the learned potential PET-MAD choosing the steps (21 atoms): 77 s on 16 vCPUs (AMD EPYC).", "r²SCAN+rVV10 single point of a molecule in the DFT code, with a search for lower electronic states (21 atoms): 117 s on 16 vCPUs (Intel Xeon).", "search for the step's paths with the learned potential PET-MAD and D3(BJ) (122 atoms): 6,134 s on 16 vCPUs (Intel Xeon).", "first guesses at the step's saddles with the learned potential PET-MAD and D3(BJ) (122 atoms): 703 s on 16 vCPUs (AMD EPYC).", "searches for saddles and their ends with a learned potential, and not DFT, 3 runs (122 atoms): 34 to 392 s each on one shared H100.", "turning groups about their bonds, with no energies: 3 s on 4 vCPUs (Intel Xeon).", "checks of the proposed structures with the learned potential PET-MAD and D3(BJ) (122 atoms): 2,480 s on 8 vCPUs (AMD EPYC).", "r²SCAN+rVV10 search for saddles and their ends in the DFT code, with the learned potential PET-MAD choosing the steps (122 atoms): 3,556 s on 32 vCPUs (Intel Xeon).", "r²SCAN+rVV10 search for saddles and their ends in the DFT code, with the learned potential PET-MAD choosing the steps, 2 runs (122 atoms): 6,219 to 7,770 s each on 16 vCPUs (Intel Xeon).", "r²SCAN+rVV10 relaxation of a molecule in the DFT code, with the learned potential PET-MAD choosing the steps (11 atoms): 80 s on 8 vCPUs (Intel Xeon).", "r²SCAN+rVV10 single point of a molecule in the DFT code, with a search for lower electronic states (11 atoms): 110 s on 8 vCPUs (Intel Xeon).", "rev-vdW-DF2 single point, with a search for lower electronic states, 4 runs (101 to 122 atoms): 30 to 140 s each on 16 vCPUs (AMD EPYC, Intel Xeon).", "optB88-vdW single point, with a search for lower electronic states, 4 runs (101 to 122 atoms): 28 to 143 s each on 16 vCPUs (AMD EPYC, Intel Xeon).", "HSE06-D3(BJ) single point, with a search for lower electronic states, 3 runs (101 to 122 atoms): 288 to 344 s each on 16 vCPUs (Intel Xeon).", "ωB97M-V single point, with a search for lower electronic states, 2 runs (111 to 122 atoms): 964 to 2,134 s each on 16 vCPUs (AMD EPYC, Intel Xeon).", "rev-vdW-DF2 single point of a molecule in the DFT code, with a search for lower electronic states (21 atoms): 39 s on 16 vCPUs (AMD EPYC).", "optB88-vdW single point of a molecule in the DFT code, with a search for lower electronic states (21 atoms): 89 s on 16 vCPUs (Intel Xeon).", "HSE06-D3(BJ) single point of a molecule in the DFT code, with a search for lower electronic states (21 atoms): 58 s on 16 vCPUs (AMD EPYC).", "rev-vdW-DF2 single point of a molecule in the DFT code, with a search for lower electronic states (11 atoms): 46 s on 8 vCPUs (Intel Xeon).", "optB88-vdW single point of a molecule in the DFT code, with a search for lower electronic states (11 atoms): 53 s on 8 vCPUs (Intel Xeon).", "HSE06-D3(BJ) single point of a molecule in the DFT code, with a search for lower electronic states (11 atoms): 82 s on 8 vCPUs (Intel Xeon).", "rev-vdW-DF2 single points on 5 structures in the DFT code, with a search for lower electronic states (122 atoms): 1,112 s on 16 vCPUs (Intel Xeon).", "optB88-vdW single points on 5 structures in the DFT code, with a search for lower electronic states (122 atoms): 598 s on 16 vCPUs (Intel Xeon).", "HSE06-D3(BJ) single points on 5 structures in the DFT code, with a search for lower electronic states (122 atoms): 2,944 s on 16 vCPUs (Intel Xeon).", "r²SCAN+rVV10 force constants by finite differences in the DFT code, 9 runs (21 to 122 atoms): 405 to 3,685 s each on 16 vCPUs (AMD EPYC, Intel Xeon).", "HSE06-D3(BJ) single point, with a search for lower electronic states (101 atoms): 16 s on one H200.", "ωB97M-V single point, with a search for lower electronic states (101 atoms): 32 s on one H200.", "ωB97M-V single point of a molecule in the DFT code, with a search for lower electronic states (21 atoms): 208 s on 16 vCPUs (AMD EPYC).", "r²SCAN+rVV10 force constants by finite differences in the DFT code (11 atoms): 344 s on 8 vCPUs (AMD EPYC)."]}